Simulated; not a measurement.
{"formula": "ZnIrNbO6", "space_group": "P4_2nm", "property": "magnetic ground state among collinear orders", "method": {"name": "r²SCAN", "program": "The DFT code, and the DFT code for spin–orbit coupling, in r²SCAN's locally collinear form", "known_error": "On insulators without a U in our tests, it told rightly whether a magnet has a net moment or is an antiferromagnet in 124 of 135, missed measured ordered moments by 0.4 μB on average, and gave an order to 9 of 22 that really have none. Its competing phases and elements may have used any of our builds. Put on one zero, their energies agreed within 0.13 meV per atom in nine of ten, but about one magnetic run in fifty ended in another state."}, "notes": ["The moments are spins alone, and a site's is that within a sphere whose radius is about 0.4 of its atom's shortest bond. That holds only a third to three quarters of a 4d or 5d ion's spin.", "A label such as O1 counts that element's sites, in the structure's order.", "The values with spin–orbit coupling rest on a further run, with no atom moved and the spins started along c. All the others leave it out.", "The magnetic orders were compared without spin–orbit coupling, which is strong on Ir, and can change which is lowest."], "caution": "Some of these results are doubtful; see the notes after them.", "structure": {"cell": {"a": 4.645, "c": 9.29}, "sites": [["Zn", "2a", 0, 0, 0], ["Ir", "2a", 0, 0, 0.3327], ["Nb", "2a", 0, 0, 0.6648], ["O", "4c", 0.1903, 0.1903, 0.4998], ["O", "4c", 0.1995, 0.1995, 0.1752], ["O", "4c", 0.2097, 0.2097, 0.8238]], "relaxed_in": "r²SCAN", "starting_structure": "a calculated one from the Alexandria database"}, "values": {"magnetic_order": "antiferromagnetic", "kind_of_order_is_decided_in_this_method": true, "net_moment_μB_per_formula_unit": 0.0, "site_moments_μB": {"Ir": [0.73, -0.73], "O1": [0.06, -0.06], "O3": [0.16, -0.16]}, "with_spin_orbit": {"sizes_of_spin_moments_μB": {"Ir": 0.64, "O": {"from": 0.01, "to": 0.14}}}, "without_it_on_the_same_k_points": {"sizes_of_spin_moments_μB": {"Ir": 0.74, "O": {"from": 0.01, "to": 0.16}}}, "list_of_orders": [{"order": "the ground state's order (spins opposed in all of the Ir–Ir pairs at 4.65 Å and half at 5.69 Å)", "energy_meV_per_magnetic_atom": -27}, {"order": "spins opposed in half of the Ir–Ir pairs at 4.65 Å and half at 5.69 Å", "energy_meV_per_magnetic_atom": -18.2}, {"order": "parallel spins", "energy_meV_per_magnetic_atom": 0}, {"order": "spins opposed in none of the Ir–Ir pairs at 4.65 Å and half at 5.69 Å", "energy_meV_per_magnetic_atom": 2.1}]}, "ground_state": {"method": "r²SCAN", "program": "The DFT code, and the DFT code for spin–orbit coupling, in r²SCAN's locally collinear form", "energy_above_hull_meV_per_atom": 80}, "notes_on_the_results": {"notes": ["By their coarse meshes of k-points, the list's energies can be several meV off.", "Spins are opposed in all of the Ir–Ir pairs at 4.64 Å and in half at 5.69 Å. The spins form (111) layers 1.5 Å apart, two up and two down.", "This is the lowest state found from 11 collinear starts. The list's distances and energies, per Ir, are from rougher runs with fewer k-points, on the structure relaxed from parallel spins. With the two compared states relaxed and with the full k-points, this state lies 28 meV per Ir below parallel spins. The list leaves out further states, from +3.7 up.", "Without a U, the gap in r²SCAN of a compound with moments on an open d shell can be several times too narrow.", "By the formula's charges, its Ir has four 5d electrons, and in an octahedron spin–orbit coupling usually leaves such an ion with no moment (J = 0). So the real crystal may well have no moments on Ir, and no order of them. In our tests K₂OsBr₆ and Ba₂YIrO₆ kept their moments even with the coupling, though both are really non-magnetic (Warzanowski et al., doi:10.1103/PhysRevB.108.125120, 2023; and Hammerath et al., arXiv:1707.06027, 2017).", "The two runs' gaps are 0.29 eV with the coupling and 0.26 eV without it. The gap with the coupling is given as it stands, so its difference from the ground state's own gap includes the change of PAW data.", "With spin–orbit coupling, Ir's spin density can point many ways within each atom, and r²SCAN has no unique form for that. The run with it takes the locally collinear form, which follows the spin's direction at each point. The gap and Ir's spin can depend strongly on that choice, and on the code. The projected form, which is the DFT code's default and takes only the spin along one axis, tends to give narrower gaps, and the multicollinear form wider ones. None is known to be the most accurate.", "The integral of the spin density's size, whatever its direction, is 1.59 μB per formula unit with the coupling and 1.79 without it."]}}